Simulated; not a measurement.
{"formula": "Pd2IrTe2", "space_group": "Ibam", "property": "band gap", "method": {"name": "HSE06, without phonons or spin–orbit coupling, but for the values that name the coupling", "program": "dft", "known_error": "In our tests HSE06 closed several narrow gaps, of up to 0.3 eV, and an optical one of 0.75 eV. A zero can also be false where the real crystal has a lower symmetry."}, "notes": ["The calculation keeps the crystal's symmetry, so it could miss a gap that needs orbitals or charges to order, or atoms to pair."], "values": {"band_gap_eV": 0.0, "band_gap_with_spin_orbit_eV": 0.0}, "structure": {"cell": {"a": 6.408, "b": 10.962, "c": 5.599}, "sites": [["Pd", "8j", 0.1388, 0.3913, 0], ["Ir", "4a", 0, 0, 0.25], ["Te", "8j", 0.2344, 0.1461, 0]], "relaxed_in": "r²SCAN", "starting_structure": "a calculated one from the Alexandria database"}, "ground_state": {"method": "r²SCAN", "program": "dft", "energy_above_hull_meV_per_atom": 75, "band_gap_eV": 0.0, "band_gap_with_spin_orbit_eV": 0.0, "magnetic_order": "none"}, "notes_on_the_results": {"notes": ["When HSE06 is made self-consistent with spin–orbit coupling, there is still no gap."]}, "run_times": {"this_property": ["HSE06 single point with band energies (10 atoms, 75 k-points, bands at 11 k-points): 58 s on 16 vCPUs (Intel Xeon).", "HSE06 single point (10 atoms, 75 k-points): 39 s on 16 vCPUs (Intel Xeon).", "r²SCAN+SOC single point with band energies (10 atoms, 135 k-points, with a search for the band edges over many further k-points): 42 s on 16 vCPUs (Intel Xeon).", "HSE06+SOC single point with band energies (10 atoms, 75 k-points, bands at 4 k-points): 5.8 min on 32 vCPUs (Intel Xeon).", "Together these used 3.7 vCPU-hours."]}}